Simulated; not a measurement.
{"formula": "Y3Ag4Si4", "space_group": "Immm", "property": "electric field gradients and quadrupole couplings", "method": {"name": "r²SCAN", "program": "dft", "known_error": "In our tests on 74 crystals, 83 quadrupole couplings of various elements lay typically 10% from the measured ones, and within 25% four times in five, though small ones can be far off."}, "notes": ["The gradients are for atoms at rest. Vzz is the tensor's principal value of largest size. A site's number counts its element's sites in the structure's order."], "caution": "Some of these results are doubtful; see the notes after them.", "structure": {"cell": {"a": 4.055, "b": 4.2, "c": 25.613}, "sites": [["Y", "2a", 0, 0, 0], ["Y", "4j", 0.5, 0, 0.3526], ["Ag", "4i", 0, 0, 0.2516], ["Ag", "4j", 0.5, 0, 0.0935], ["Si", "4i", 0, 0, 0.4545], ["Si", "4j", 0.5, 0, 0.1881]], "relaxed_in": "r²SCAN", "starting_structure": "a calculated one from the Alexandria database"}, "values": {"sites": {"Y1": {"Vzz_1e21_V_per_m2": 1.31, "asymmetry": 0.33}, "Y2": {"Vzz_1e21_V_per_m2": 3.29, "asymmetry": 0.22}, "Ag1": {"Vzz_1e21_V_per_m2": -3.07, "asymmetry": 0.08, "Vzz_axis": "along c"}, "Ag2": {"Vzz_1e21_V_per_m2": 10.1, "asymmetry": 0.28, "Vzz_axis": "along a"}, "Si1": {"Vzz_1e21_V_per_m2": -1.43, "asymmetry": 0.34}, "Si2": {"Vzz_1e21_V_per_m2": -0.69, "asymmetry": 0.1}}}, "ground_state": {"method": "r²SCAN", "program": "dft", "energy_above_hull_meV_per_atom": 45, "magnetic_order": "none"}, "notes_on_the_results": {"notes": ["By Löwdin's projections, Ag1's d orbitals hold 9.73 electrons, and dxy + dx²−y² − (dxz + dyz)/2 − dz² is +0.03, with z along the axis of Vzz; Ag2's d orbitals hold 9.67 electrons, and dxy + dx²−y² − (dxz + dyz)/2 − dz² is −0.07, with z along the axis of Vzz. These counts move charge from anions to cations, so they compare only between sites with like neighbours, and to about 0.03 electron. A positive imbalance makes Vzz more positive, but uneven p orbitals, which aren't counted, often outweigh it.", "At Y1, Y2, Si1 and Si2, a coarser mesh of k-points may change the gradient by up to a quarter, or by 0.04 × 10²¹ V/m² where it is small.", "The remaining notes are on the crystal's structure and ground state.", "Another structure of this formula, one built by analogy with a form of Y₃Cu₄Si₄, in space group Immm too but with its atoms arranged differently, lies 40 meV per atom below the crystal."]}, "run_times": {"this_property": ["r²SCAN single point with electric field gradients (11 atoms, 960 k-points): 11 s on 16 vCPUs (Intel Xeon).", "r²SCAN single point with electric field gradients (11 atoms, 392 k-points): 32 s on 4 vCPUs (Intel Xeon).", "r²SCAN single point (11 atoms, 392 k-points): 43 s on 4 vCPUs (Intel Xeon).", "Together these used 7.9 vCPU-minutes."]}}